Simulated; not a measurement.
{"formula": "YRhCu4", "space_group": "Cmmm", "property": "electric field gradients and quadrupole couplings", "method": {"name": "r²SCAN", "program": "dft", "known_error": "In our tests on 74 crystals, 83 quadrupole couplings of various elements lay typically 10% from the measured ones, and within 25% four times in five, though small ones can be far off."}, "notes": ["The gradients are for atoms at rest. Vzz is the tensor's principal value of largest size. A coupling is the size of eQVzz/h, for the isotope's tabulated quadrupole moment Q (Stone, IAEA, INDC(NDS)-0833, 2021). A site's number counts its element's sites in the structure's order."], "caution": "Some of these results are doubtful; see the notes after them.", "values": {"sites": {"Y": {"Vzz_1e21_V_per_m2": -5.9, "asymmetry": 0.71}, "Rh": {"Vzz_1e21_V_per_m2": -10.5, "asymmetry": 0.61}, "Cu1": {"Vzz_1e21_V_per_m2": -5.29, "asymmetry": 0.6, "Vzz_axis": "at 40° to its shortest bond (to Cu)", "isotope": "63Cu", "quadrupole_coupling_size_MHz": 28.2, "highest_NQR_line_MHz": 14.9}, "Cu2": {"Vzz_1e21_V_per_m2": -4.89, "asymmetry": 0.14, "Vzz_axis": "along c", "isotope": "63Cu", "quadrupole_coupling_size_MHz": 26.0, "highest_NQR_line_MHz": 13.1}}}, "structure": {"cell": {"a": 4.844, "b": 9.186, "c": 3.994}, "sites": [["Y", "2a", 0, 0, 0], ["Rh", "2c", 0.5, 0, 0.5], ["Cu", "4f", 0.25, 0.25, 0.5], ["Cu", "4i", 0, 0.3246, 0]], "relaxed_in": "r²SCAN", "starting_structure": "a guess, made by putting other elements into another crystal's structure, and relaxing or resizing it with learned potentials"}, "ground_state": {"method": "r²SCAN", "program": "dft", "energy_above_hull_meV_per_atom": 0, "magnetic_order": "none"}, "notes_on_the_results": {"notes": ["By Löwdin's projections, Cu1's d orbitals hold 9.75 electrons, and dxy + dx²−y² − (dxz + dyz)/2 − dz² is +0.02, with z along the axis of Vzz; Cu2's d orbitals hold 9.74 electrons, and dxy + dx²−y² − (dxz + dyz)/2 − dz² is +0.02, with z along the axis of Vzz. These counts move charge from anions to cations, so they compare only between sites with like neighbours, and to about 0.03 electron. A positive imbalance makes Vzz more positive, but uneven p orbitals, which aren't counted, often outweigh it.", "At Y and Rh, a coarser mesh of k-points may change the gradient by up to a quarter, or by 0.04 × 10²¹ V/m² where it is small.", "The remaining notes are on the crystal's structure and ground state.", "Learned potentials relaxed some other structures of this formula and put them higher, and DFT didn't calculate them, so one may still be lower."]}, "run_times": {"this_property": ["r²SCAN single point with electric field gradients (6 atoms, 4,320 k-points): 29 s on 16 vCPUs (AMD EPYC).", "r²SCAN single point with electric field gradients (6 atoms, 2,048 k-points): 37 s on 4 vCPUs (AMD EPYC).", "r²SCAN single point (6 atoms, 960 k-points): 35 s on 4 vCPUs (AMD EPYC).", "Together these used 13 vCPU-minutes."]}}